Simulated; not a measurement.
{"formula": "Y2MgNi2", "space_group": "Immm", "property": "optical response and colour of a metal", "method": {"name": "r²SCAN", "program": "dft", "known_error": "In our tests on 21 metals, its reflectance near 633 nm missed the measured one by 4 percentage points in the median, but by 19 to 28 in copper, TiN and AuAl₂, and in an earlier test by 38 in VN."}, "notes": ["The spectrum is that of independent particles, without local fields or spin–orbit coupling. The free electrons' damping isn't calculated, but taken as 0.1 eV. The transitions between bands are smeared by 0.1 eV, and their lifetimes, which would smooth peaks and dips, are left out.", "A reflectance is a flat surface's at normal incidence, and the colour is that of its mirror reflection in daylight. They and ε are means over polarisations. The film is free-standing and has that mean ε, and the sunlight is AM1.5G. The sphere is far smaller than the wavelength, and a value for a range is a mean over photon energy. The dip is the lowest clear local minimum from 390 to 750 nm, and its place is only rough.", "The lowest plasmon is taken as the first energy at which ε₁ rises through zero with an ε₂ under 2, or under 5 if that zero is sharp. The strongest peak of energy loss can lie far higher. Over 8 eV ε₁ often grazes zero, so the plasmon can be many eV wide, and another zero could have counted. Its energy hasn't been tested against measurement."], "caution": "The crystal's structure or ground state is in some doubt; see the notes after the results.", "structure": {"cell": {"a": 4.35, "b": 5.635, "c": 8.122}, "sites": [["Y", "4i", 0, 0, 0.2925], ["Mg", "2b", 0, 0.5, 0.5], ["Ni", "4g", 0, 0.2896, 0]], "relaxed_in": "r²SCAN", "starting_structure": "a calculated one from the Alexandria database"}, "values": {"unscreened_plasma_energy_of_free_electrons_eV": 3.93, "least_unscreened_plasma_energy_over_polarisations_eV": 3.15, "polarisation_of_plasmon_and_onset": "along a", "lowest_plasmon_eV": 12.63, "interband_onset_eV": null, "reflectance_percent": {"450 nm": 50, "550 nm": 56, "633 nm": 56, "650 nm": 56}, "permittivity_at_633_nm": {"ε1": -3.7, "ε2": 18}, "dip_in_reflectance": {"wavelength_nm": 460, "reflectance_percent": 49}, "interband_ε2": {"0.5 eV": 53, "0.75 eV": 44, "1 eV": 29, "1.25 eV": 24, "1.5 eV": 23, "2 eV": 17, "3 eV": 13, "5 eV": 4.2}, "plasmonic_quality_−ε1/ε2_at_633_nm": 0.2, "colour_CIELAB": {"L*": 79, "a*": -1, "b*": 4, "C*": 4}, "sunlight_absorbed_by_an_opaque_piece_percent": 40, "daylight_through_a_10_nm_film_percent": 28, "width_of_hyperbolic_range_eV": 0.0, "absorption_of_a_small_sphere_in_water_um2_per_um3": {"400 to 700 nm": 19, "700 to 1350 nm": 6.2}, "mean_interband_ε2_from_800_to_2500_nm": 33}, "ground_state": {"method": "r²SCAN", "program": "dft", "energy_above_hull_meV_per_atom": 27, "magnetic_order": "none"}, "notes_on_the_results": {"notes": ["The free electrons' plasma energy is 3.93 eV (5.1 along a, 3.3 along b and 3.2 along c). The plasmon is given for light polarised along a, where the crystal conducts best. That polarisation's ε₁ first rises through zero at 5.27 eV, but with an ε₂ of 3.4 that is too damped to count as a plasmon. With such a loss a zero counts only if its width is under a fifth of its energy, and this one's width is 1.50 eV. The lowest zero that is sharp, or has little loss, is the plasmon at 12.63 eV.", "For light polarised along a, the ε₂ of the transitions between bands is already over 1 at 0.3 eV, the lowest energy that is looked at, so no onset is given. A clear window, in which it stays under 1 just above the plasmon, is looked for only where the plasmon lies under 5 eV.", "At 633 nm, by axis, ε is −2.7 + 12i along a, −9.0 + 22i along b and 0.72 + 20i along c. Depending on the polarisation, it reflects 50% along a, 64% along b and 53% along c, a contrast of 14 points.", "The absorption of a small sphere of it in water has no strong, clear peak between 0.5 and 5 eV, but rises to 109 μm² per μm³ by 5 eV. The sphere's plasmon needs ε₁ near −3.5 and a small ε₂.", "From 5.27 eV to 6.15 eV, ε₁ is negative for one polarisation and positive for another, and that is the widest of several such stretches. But to count as hyperbolic it has to be larger in size than ε₂ in both, and no such range is 0.05 eV wide. Within that stretch it comes nearest at 5.68 eV, where ε is 0.68 + 4.5i along a, −1.2 + 2.7i along b and −2.7 + 4.8i along c.", "The remaining notes are on the crystal's structure and ground state.", "Another structure of this formula, one from the Materials Project in space group P4/mbm, lies 22 meV per atom below the crystal."]}, "run_times": {"this_property": ["r²SCAN single point with independent-particle optics (5 atoms, 600 k-points, 85 bands, k·p interpolation between the k-points): 76 s on 4 vCPUs (Intel Xeon)."]}}